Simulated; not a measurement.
{"formula": "C11H12BrClN2O2", "space_group": "P-1", "property": "electric field gradients and quadrupole couplings", "method": {"name": "r²SCAN+rVV10", "program": "dft", "known_error": "In our tests on 74 crystals, 83 quadrupole couplings of various elements lay typically 10% from the measured ones, and within 25% four times in five, though small ones can be far off."}, "notes": ["The gradients are for atoms at rest. Vzz is the tensor's principal value of largest size. A coupling is the size of eQVzz/h, for the isotope's tabulated quadrupole moment Q (Stone, IAEA, INDC(NDS)-0833, 2021). A site's number counts its element's sites in the structure's order.", "Our tests had no ²H, and no ¹⁴N in a molecule. Where water or a CH₃, NH₃ or NH₄ group turns, a measured coupling is an average, and can be far smaller.", "The remaining notes are on the crystal's structure and ground state.", "In a crystal of molecules, the gap in r²SCAN+rVV10 was typically 35 to 45% narrower than by G₀W₀ in our tests."], "caution": "The crystal's structure or ground state is in some doubt; see the notes after the results.", "values": {"sites": {"C1": {"Vzz_1e21_V_per_m2": -1.94, "asymmetry": 0.17}, "C2": {"Vzz_1e21_V_per_m2": 3.75, "asymmetry": 0.22}, "C3": {"Vzz_1e21_V_per_m2": 4.64, "asymmetry": 0.15}, "C4": {"Vzz_1e21_V_per_m2": 3.29, "asymmetry": 0.08}, "C5": {"Vzz_1e21_V_per_m2": 1.98, "asymmetry": 0.57}, "C6": {"Vzz_1e21_V_per_m2": -2.68, "asymmetry": 0.31}, "C7": {"Vzz_1e21_V_per_m2": 2.89, "asymmetry": 0.33}, "C8": {"Vzz_1e21_V_per_m2": 3.44, "asymmetry": 0.07}, "C9": {"Vzz_1e21_V_per_m2": -2.75, "asymmetry": 0.51}, "C10": {"Vzz_1e21_V_per_m2": -3.66, "asymmetry": 0.27}, "C11": {"Vzz_1e21_V_per_m2": 2.55, "asymmetry": 0.24}, "H1": {"Vzz_1e21_V_per_m2": 2.55, "asymmetry": 0.07, "isotope": "2H", "quadrupole_coupling_size_MHz": 0.176, "highest_NQR_line_MHz": 0.135}, "H2": {"Vzz_1e21_V_per_m2": 2.3, "asymmetry": 0.14, "isotope": "2H", "quadrupole_coupling_size_MHz": 0.159, "highest_NQR_line_MHz": 0.125}, "H3": {"Vzz_1e21_V_per_m2": 2.92, "asymmetry": 0.11, "isotope": "2H", "quadrupole_coupling_size_MHz": 0.202, "highest_NQR_line_MHz": 0.157}, "H4": {"Vzz_1e21_V_per_m2": 2.87, "asymmetry": 0.07, "isotope": "2H", "quadrupole_coupling_size_MHz": 0.198, "highest_NQR_line_MHz": 0.152}, "H5": {"Vzz_1e21_V_per_m2": 2.53, "asymmetry": 0.11, "isotope": "2H", "quadrupole_coupling_size_MHz": 0.175, "highest_NQR_line_MHz": 0.136}, "H6": {"Vzz_1e21_V_per_m2": 2.77, "asymmetry": 0.07, "isotope": "2H", "quadrupole_coupling_size_MHz": 0.192, "highest_NQR_line_MHz": 0.147}, "H7": {"Vzz_1e21_V_per_m2": 2.85, "asymmetry": 0.04, "isotope": "2H", "quadrupole_coupling_size_MHz": 0.197, "highest_NQR_line_MHz": 0.149}, "H8": {"Vzz_1e21_V_per_m2": 2.88, "asymmetry": 0.09, "isotope": "2H", "quadrupole_coupling_size_MHz": 0.199, "highest_NQR_line_MHz": 0.153}, "H9": {"Vzz_1e21_V_per_m2": 3.58, "asymmetry": 0.13, "isotope": "2H", "quadrupole_coupling_size_MHz": 0.248, "highest_NQR_line_MHz": 0.194}, "H10": {"Vzz_1e21_V_per_m2": 2.77, "asymmetry": 0.06, "isotope": "2H", "quadrupole_coupling_size_MHz": 0.191, "highest_NQR_line_MHz": 0.146}, "H11": {"Vzz_1e21_V_per_m2": 3.55, "asymmetry": 0.13, "isotope": "2H", "quadrupole_coupling_size_MHz": 0.246, "highest_NQR_line_MHz": 0.192}, "H12": {"Vzz_1e21_V_per_m2": 2.79, "asymmetry": 0.1, "isotope": "2H", "quadrupole_coupling_size_MHz": 0.193, "highest_NQR_line_MHz": 0.149}, "O1": {"Vzz_1e21_V_per_m2": -17.2, "asymmetry": 0.27, "isotope": "17O", "quadrupole_coupling_size_MHz": 10.7, "highest_NQR_line_MHz": 3.16}, "O2": {"Vzz_1e21_V_per_m2": -14.2, "asymmetry": 0.75, "isotope": "17O", "quadrupole_coupling_size_MHz": 8.78, "highest_NQR_line_MHz": 2.42}, "N1": {"Vzz_1e21_V_per_m2": 3.15, "asymmetry": 0.7, "isotope": "14N", "quadrupole_coupling_size_MHz": 1.56, "highest_NQR_line_MHz": 1.44}, "N2": {"Vzz_1e21_V_per_m2": -4.76, "asymmetry": 0.07, "isotope": "14N", "quadrupole_coupling_size_MHz": 2.35, "highest_NQR_line_MHz": 1.8}, "Br": {"Vzz_1e21_V_per_m2": 73.1, "asymmetry": 0.11, "isotope": "79Br", "quadrupole_coupling_size_MHz": 546, "highest_NQR_line_MHz": 274}, "Cl": {"Vzz_1e21_V_per_m2": -2.25, "asymmetry": 0.36, "Vzz_axis": "at 87° to the line to its nearest atom, an H", "isotope": "35Cl", "quadrupole_coupling_size_MHz": 4.45, "highest_NQR_line_MHz": 2.27}}}, "structure": {"cell": {"a": 6.58, "b": 7.146, "c": 13.924, "alpha": 99.75, "beta": 98.08, "gamma": 105.44}, "sites": [["C", "2i", 0.011, 0.3775, 0.3349], ["C", "2i", 0.1123, 0.3717, 0.7401], ["C", "2i", 0.169, 0.4889, 0.8476], ["C", "2i", 0.2161, 0.1868, 0.9078], ["C", "2i", 0.2114, 0.3841, 0.927], ["C", "2i", 0.2194, 0.6883, 0.566], ["C", "2i", 0.2588, 0.0957, 0.9855], ["C", "2i", 0.2529, 0.4897, 0.0255], ["C", "2i", 0.2617, 0.5446, 0.611], ["C", "2i", 0.2981, 0.2039, 0.0824], ["C", "2i", 0.2978, 0.4011, 0.1036], ["H", "2i", 0.0494, 0.7332, 0.2724], ["H", "2i", 0.0327, 0.1697, 0.4214], ["H", "2i", 0.1417, 0.376, 0.2966], ["H", "2i", 0.1886, 0.1014, 0.8325], ["H", "2i", 0.2254, 0.2888, 0.7239], ["H", "2i", 0.26, 0.9426, 0.97], ["H", "2i", 0.2525, 0.6434, 0.0401], ["H", "2i", 0.2928, 0.7577, 0.5115], ["H", "2i", 0.2889, -0.0146, 0.4117], ["H", "2i", 0.3344, 0.4863, 0.1795], ["H", "2i", 0.3047, 0.1023, 0.5183], ["H", "2i", 0.3808, 0.4665, 0.6064], ["O", "2i", 0.1717, 0.6624, 0.8649], ["O", "2i", 0.207, 0.0479, 0.4536], ["N", "2i", 0.05, 0.7344, 0.6012], ["N", "2i", 0.1146, 0.5041, 0.6719], ["Br", "2i", 0.3559, 0.0764, 0.1876], ["Cl", "2i", 0.4585, 0.7948, 0.3446]], "relaxed_in": "r²SCAN+rVV10", "starting_structure": "a measured one from the Crystallography Open Database"}, "ground_state": {"method": "r²SCAN+rVV10", "program": "dft", "energy_above_hull_meV_per_atom": 255, "magnetic_order": "none"}, "notes_on_the_results": {"notes": ["By Löwdin's projections, Cl's p orbital along the axis of Vzz holds 1.94 electrons, and the two across it 1.87 each on average. These counts move charge from anions to cations, so they compare only between sites with like neighbours, and to about 0.03 electron. In our tests an imbalance of under 0.2 electron followed the gradient poorly.", "The remaining notes are on the crystal's structure and ground state.", "The crystal's relaxation moved far from the starting structure.", "Its volume ends 6% smaller than in the measured structure from which it began. The calculation leaves out thermal and zero-point expansion."]}, "run_times": {"this_property": ["r²SCAN+rVV10 single point with electric field gradients (58 atoms, 80 k-points): 21 s on 16 vCPUs (AMD EPYC).", "r²SCAN+rVV10 single point (58 atoms, 80 k-points): 25 s on 16 vCPUs (AMD EPYC).", "Together these used 12 vCPU-minutes."]}}